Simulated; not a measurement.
{"formula": "Ba2InAl4Ge3", "space_group": "P-4m2", "property": "electric field gradients and quadrupole couplings", "method": {"name": "r²SCAN", "program": "dft", "known_error": "In our tests on 74 crystals, 83 quadrupole couplings of various elements lay typically 10% from the measured ones, and within 25% four times in five, though small ones can be far off."}, "notes": ["The gradients are for atoms at rest. Vzz is the tensor's principal value of largest size. A coupling is the size of eQVzz/h, for the isotope's tabulated quadrupole moment Q (Stone, IAEA, INDC(NDS)-0833, 2021). A site's number counts its element's sites in the structure's order.", "Spin–orbit coupling is left out, which can move the gradients at and beside In. In our tests it moved some heavy elements' by next to nothing, and Bi's in Bi₂Se₃ by over half."], "caution": "Some of these results are doubtful; see the notes after them.", "structure": {"cell": {"a": 4.823, "c": 10.325}, "sites": [["Ba", "2g", 0, 0.5, 0.2484], ["In", "1a", 0, 0, 0], ["Al", "1c", 0.5, 0.5, 0.5], ["Al", "1d", 0, 0, 0.5], ["Al", "2g", 0, 0.5, 0.8716], ["Ge", "1b", 0.5, 0.5, 0], ["Ge", "2g", 0, 0.5, 0.6169]], "relaxed_in": "r²SCAN", "starting_structure": "a calculated one from the Alexandria database"}, "values": {"sites": {"Ba": {"Vzz_1e21_V_per_m2": -0.96, "asymmetry": 0.25, "isotope": "137Ba", "quadrupole_coupling_size_MHz": 5.48, "highest_NQR_line_MHz": 2.77}, "In": {"Vzz_1e21_V_per_m2": -11.8, "asymmetry": 0.0, "isotope": "115In", "quadrupole_coupling_size_MHz": 220, "highest_NQR_line_MHz": 36.7}, "Al1": {"Vzz_1e21_V_per_m2": -1.29, "asymmetry": 0.0, "Vzz_axis": "along c", "isotope": "27Al", "quadrupole_coupling_size_MHz": 4.58, "highest_NQR_line_MHz": 1.37}, "Al2": {"Vzz_1e21_V_per_m2": -1.2, "asymmetry": 0.0, "Vzz_axis": "along c", "isotope": "27Al", "quadrupole_coupling_size_MHz": 4.25, "highest_NQR_line_MHz": 1.28}, "Al3": {"Vzz_1e21_V_per_m2": -1.3, "asymmetry": 0.84, "Vzz_axis": "at right angles to c", "isotope": "27Al", "quadrupole_coupling_size_MHz": 4.61, "highest_NQR_line_MHz": 1.25}, "Ge1": {"Vzz_1e21_V_per_m2": -10.1, "asymmetry": 0.0, "isotope": "73Ge", "quadrupole_coupling_size_MHz": 47.8, "highest_NQR_line_MHz": 7.96}, "Ge2": {"Vzz_1e21_V_per_m2": -1.52, "asymmetry": 0.15, "isotope": "73Ge", "quadrupole_coupling_size_MHz": 7.2, "highest_NQR_line_MHz": 1.2}}}, "ground_state": {"method": "r²SCAN", "program": "dft", "energy_above_hull_meV_per_atom": 130, "magnetic_order": "none"}, "notes_on_the_results": {"notes": ["By Löwdin's projections, Al1's p orbital along the axis of Vzz holds 0.69 electrons, and the two across it 0.57 each on average; Al2's p orbital along the axis of Vzz holds 0.68 electrons, and the two across it 0.58 each on average; Al3's p orbital along the axis of Vzz holds 0.74 electrons, and the two across it 0.64 each on average. These counts move charge from anions to cations, so they compare only between sites with like neighbours, and to about 0.03 electron. In our tests an imbalance of under 0.2 electron followed the gradient poorly.", "At Ba, In, Ge1 and Ge2, a coarser mesh of k-points may change the gradient by up to a quarter, or by 0.04 × 10²¹ V/m² where it is small.", "Where the asymmetry is near 1, Vzz's sign and axis say little."]}, "run_times": {"this_property": ["r²SCAN single point with electric field gradients, 2 runs (10 atoms): 11 s (784 k-points) and 22 s (1,620 k-points) on 16 vCPUs (AMD EPYC).", "r²SCAN single point (10 atoms, 384 k-points): 26 s on 4 vCPUs (AMD EPYC).", "Together these used 11 vCPU-minutes."]}}